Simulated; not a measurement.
{"formula": "MnSb2", "space_group": "Pnnm", "property": "magnetic moments under pressure", "method": {"name": "r²SCAN, from cells of slightly less and more volume with the shape and atoms relaxed, at 0 K", "program": "dft", "known_error": "In our tests of r²SCAN on three strongly magnetic metals, the net moment's fall with pressure was within 12% of the measured one in two of them, but three times too small in YFe₂, and in 29 crystals whose d ln m/d ln V was 1 or more, another meta-GGA found no magnetic order in half, and typically differed by a factor of two in the rest."}, "notes": ["r²SCAN can give V, Cr or Mn moments that are too large, or that the real metal lacks, and may then make it far too soft. In one test, on ten metals in which a third or more of the atoms were of those elements and had at least 1 μB, three bulk moduli were 24 to 43% below the measured ones, and the rest within 18%.", "The values leave out spin–orbit coupling.", "The remaining notes are on the crystal's structure and ground state.", "r²SCAN can give a metal moments that are too large, or that the real one lacks, and can choose the wrong order.", "r²SCAN's large moments on Mn made several metals' volumes over 5% too large in our tests."], "caution": "The crystal's structure or ground state is in some doubt; see the notes after the results.", "values": {"log_moment_slope_with_log_volume": 0.89, "hydrostatic_bulk_modulus_GPa": 50.7}, "structure": {"cell": {"a": 5.67, "b": 6.761, "c": 3.805}, "sites": [["Mn", "2a", 0, 0, 0], ["Sb", "4g", 0.1945, 0.3669, 0]], "relaxed_in": "r²SCAN", "starting_structure": "a calculated one, made by putting other elements into a structure from the Materials Project or the Crystallography Open Database and relaxing it with the learned potential PET-OMat"}, "ground_state": {"method": "r²SCAN", "program": "dft", "energy_above_hull_meV_per_atom": 48, "magnetic_order": "antiferromagnetic"}, "notes_on_the_results": {"notes": ["With 2% less and more volume (steps of 0.02 in ln V), and the shape and atoms relaxed, in the same magnetic order, the pressure changes by +1.04 and −0.98 GPa, which is a bulk modulus of 50.7 GPa. Each 1% of volume changes a by 0.07%, b by 0.20% and c by 0.73%.", "The integral of the spin density's size, which is 1.41 μB per atom, changes by −1.80% when squeezed and by +1.77% when stretched, so d ln m/d ln V is 0.89.", "The remaining notes are on the crystal's structure and ground state.", "The crystal's relaxation moved far from the starting structure.", "Another structure of this formula, one built by analogy in space group Pnnm too, with much the same sites, lies 13 meV per atom below the crystal.", "A non-collinear magnetic order, of which none was calculated, is likely to be lower."]}, "run_times": {"this_property": ["r²SCAN relaxation in a fixed cell, 9 runs (12 atoms, 294 k-points, spin-polarised): from 22 s (1 step) to 45 s (3 steps) on 16 vCPUs (Intel Xeon), summing to 5.7 min."]}}